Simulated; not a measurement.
{"formula": "C30H40S2", "space_group": "P-1", "property": "band gap", "method": {"name": "HSE06, without phonons or spin–orbit coupling, but for the values that name the coupling", "program": "dft", "known_error": ""}, "notes": ["HSE06's band edges were sought on its k-mesh, at points where the ground state's bands lie at or near their edges, and where its own levels pointed to a narrower gap. So a place that symmetry doesn't fix is usually taken from those bands, and is only rough.", "Coordinates of k are in the reciprocal axes of the conventional cell."], "values": {"band_gap_eV": 3.47, "gap_type": "indirect", "valence_top_at": "zone-boundary point k = (0, 0.5, 0)", "conduction_bottom_at": "zone-boundary point k = (0.5, 0, 0)", "least_direct_gap_eV": 3.65, "least_direct_gap_at": "near k = (0.38, 0.33, −0.07)", "band_gap_with_spin_orbit_eV": 3.47}, "structure": {"cell": {"a": 5.073, "b": 10.769, "c": 11.795, "alpha": 107.78, "beta": 98.92, "gamma": 89.99}, "sites": [["C", "2i", 0.0191, 0.3723, 0.1781], ["C", "2i", 0.0329, 0.7661, 0.8659], ["C", "2i", 0.0885, 0.0377, 0.9806], ["C", "2i", 0.1089, 0.1736, 0.0405], ["C", "2i", 0.1932, 0.4159, 0.1196], ["C", "2i", 0.1916, 0.6584, 0.2324], ["C", "2i", 0.2054, 0.9045, 0.3342], ["C", "2i", 0.2069, 0.8444, 0.83], ["C", "2i", 0.2328, 0.1487, 0.4394], ["C", "2i", 0.2333, 0.9763, 0.8864], ["C", "2i", 0.2584, 0.3905, 0.5503], ["C", "2i", 0.2954, 0.5508, 0.1349], ["C", "2i", 0.3091, 0.7919, 0.2415], ["C", "2i", 0.3329, 0.0365, 0.345], ["C", "2i", 0.3623, 0.2815, 0.4539], ["H", "2i", -0.0266, 0.6574, 0.2115], ["H", "2i", -0.0121, 0.9062, 0.3097], ["H", "2i", 0.0154, 0.1517, 0.4154], ["H", "2i", 0.0439, 0.3989, 0.5254], ["H", "2i", 0.0715, 0.5636, 0.7498], ["H", "2i", 0.2393, 0.64, 0.3195], ["H", "2i", 0.2401, 0.8882, 0.4226], ["H", "2i", 0.2667, 0.1298, 0.5266], ["H", "2i", 0.2447, 0.5713, 0.0486], ["H", "2i", 0.2888, 0.37, 0.6365], ["H", "2i", 0.2655, 0.8069, 0.1527], ["H", "2i", 0.2926, 0.0539, 0.2571], ["H", "2i", 0.322, 0.799, 0.7592], ["H", "2i", 0.3253, 0.3016, 0.3673], ["H", "2i", 0.3577, 0.4854, 0.5646], ["H", "2i", 0.3697, 0.036, 0.86], ["H", "2i", 0.5149, 0.555, 0.1535], ["H", "2i", 0.4201, 0.7218, 0.523], ["H", "2i", 0.5279, 0.7929, 0.2633], ["H", "2i", 0.4489, 0.9658, 0.6326], ["S", "2i", 0.3005, 0.2875, 0.0091]], "relaxed_in": "r²SCAN+rVV10", "starting_structure": "a measured one from the Crystallography Open Database"}, "ground_state": {"method": "r²SCAN+rVV10", "program": "dft", "energy_above_hull_meV_per_atom": 72, "band_gap_eV": 2.88, "magnetic_order": "none"}, "notes_on_the_results": {"notes": ["Spin–orbit coupling doesn't change the gap in r²SCAN on this structure, and so is taken not to change HSE06's.", "The remaining notes are on the crystal's structure and ground state.", "Its volume ends 9% smaller than in the measured structure from which it began. The calculation leaves out thermal and zero-point expansion."]}, "run_times": {"this_property": ["HSE06 single point with band energies (72 atoms, 20 k-points, bands at 9 k-points): 72 s on 32 vCPUs (Intel Xeon).", "r²SCAN single point, 2 runs (72 atoms): 6 s (20 k-points) and 12 s (72 k-points) on 16 vCPUs (AMD EPYC).", "r²SCAN single point with band energies, 3 runs (72 atoms, 20 k-points): from 13 s (bands at 15 k-points) to 22 s (bands at 81 k-points) on 16 vCPUs, summing to 51 s.", "r²SCAN+SOC single point with band energies (72 atoms, 20 k-points, with a search for the band edges over many further k-points): 28 s on 16 vCPUs (AMD EPYC).", "Together these used 64 vCPU-minutes.", "Of these, the runs added for a study of the band edges with spin–orbit coupling (methods run: r²SCAN, r²SCAN+SOC) used 26 vCPU-minutes.", "A calculation may also rest on runs that weren't added for it."]}}